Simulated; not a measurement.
{"material": "Zn on Cd₂SeTe(110)", "family": "semiconductors under one contact", "design": {"semiconductor": "Cd2SeTe", "face": "(110)", "contact": "Zn"}, "name": "Zn on Cd₂SeTe(110)", "semiconductor": "Cd2SeTe", "semiconductor_face": "(110)", "contact": "Zn", "contact_structure": "hcp", "contact_space_group": "P6_3/mmc", "spin": "none, so any magnetic order is left out", "terminating_element": null, "segregated_element": null, "method": "Periodic cells of alternating semiconductor and contact, each with two interfaces and its own orientation of the contact, which takes the strain. The learned potential PET-MAD chose each cell's endings and arrangement. Our DFT code then relaxed all but the semiconductor's middle in r²SCAN (PAW, 480 eV). A barrier joins r²SCAN's Fermi level to the bulk's HSE06 band edges through the electrostatic potential in that middle, with spin–orbit coupling in the valence edge. It and the interface energy are means of the cell's two interfaces. The interface energy is against the bulk semiconductor and the strained contact, whose strain energy is the learned potential's, at the chemical potentials given, which are in the middle of any range that is left free, and against the pure element for any added atoms. That with no reservoir has each cell at the potentials that favour it least, of those that the two crystals allow with the difference between the two mixed elements held as given. A relaxation has settled once its forces are under 0.12 eV/Å and the next step promises under 0.03 eV, or once they are under 0.35 eV/Å and two steps have gained under 0.03 eV.", "check_against_measurements": {"summary": "The calculated electron barriers were compared with 84 published values, for cleanly laid metals and a few silicides on 16 semiconductors, and their difference between two semiconductors under one contact was 0.42 eV off (root mean square), or 0.38 eV without two partly finished cases. Diamond, SiC, GaN and ZnO were then set aside, as their barriers had been 0.6 to 1.2 eV off in separate checks of changing the contact, and on the other eleven it was 0.30 eV off, against 0.58 eV for predicting none, with barriers that were 0.16 eV too low on average, and nearly 0.4 eV on ZnS, ZnTe and CdTe. The difference between two contacts on one III–V crystal was worse than predicting none, and so was that between two nitrides or other such compounds on Si or Ge. On Ge, counting a later comparison, six of the seven contacts that were calculated under 0.35 eV measure 0.49 to 0.60. The ordered alloys, InAs, GaSb, AlSb, AlP, BP, BAs, BeTe, CdSe, the polar faces of CdS, compound contacts on any of these but Si and Ge, hole barriers, interface energies and the effect of changing the face are unchecked.", "properties": {"electron barrier": {"bar": "missed, with an error in a change of 0.42 eV, against a bar of 0.40 and 1.50 for predicting no change, once two partly finished cases are counted", "least_change_taken_as_resolved": "0.45 eV"}}, "failed": {"a barrier's change between two contacts on one III–V crystal": "an error in a change of 0.22 eV, against a bar of 0.40 and 0.17 for predicting no change", "a barrier's change between two nitrides or other such compounds on Si or Ge": "an error in a change of 0.36 eV, against a bar of 0.40 and 0.26 for predicting no change"}}, "notes": ["every interface is clean and at 0 K; the search lets the outer 3 to 4 Å of each crystal mix, which for a reactive metal can take up most or all of the contact, as that may be only 11 Å thick", "the search is short and can miss the lowest arrangement, and the barriers have no image lowering or band bending", "the k-mesh is shifted to leave out the zone's centre, so states at a band's very edge aren't sampled; a negative barrier means that the Fermi level lies in the band, and its size is rough", "VASP supplied the band edges' small steps from the k-mesh to the true extrema, and the spin–orbit shift", "the two mixed elements' chemical potentials differ as the energies of formation of CdSe and CdTe do, or as nearly as the contact allows", "Cd₂SeTe is an ordered crystal, which stands for the alloy with equal parts", "a parent compound's calculated gap is 0.2 to 0.4 eV too narrow, so this crystal's is probably narrower than the real alloy's"], "caution": "Some of these results are doubtful; see the notes after them.", "electron_barrier_eV": 0.08, "hole_barrier_eV": 1.02, "hse06_band_gap_eV": 1.1, "interface_energy_J_per_m2": 0.46, "interface_energy_with_no_reservoir_J_per_m2": 0.53, "values_are": "means over the cells", "cells_without_a_result": 0, "barrier_standard_error_eV": 0.08, "barrier_standard_error_is": "from the 0.14 eV by which such a contact's cells usually scatter", "chemical_potentials_against_the_elements_eV": {"Cd": -0.55, "Se": -0.95, "Te": -0.55, "Zn": 0.0}, "cells": [{"contact_face": "(0001)", "contact_strains_percent": [-1.1, -3.8], "area_angstrom2": 113.9, "formula": "Cd44Se24Te20Zn120", "electron_barrier_eV": 0.1, "hole_barrier_eV": 1.0, "interface_energy_J_per_m2": 0.46, "rough_electron_barriers_at_the_semiconductors_upper_and_lower_faces_from_the_field_in_its_middle_eV": [0.02, 0.17], "k_mesh": [4, 2, 1], "largest_force_eV_per_angstrom": 0.032, "relaxation_settled": true, "thickest_mixed_layer_angstrom": 0.0, "contact_atoms": 120, "contact_atoms_over_3.6_angstrom_from_the_semiconductors": 88, "structure_from_the_learned_potential": {"lattice_angstrom": [[9.002, 0.0, 0.0], [0.0, 12.648, 0.0], [4.203, -4.855, 40.816]], "species": ["Zn", "Zn", "Zn", "Zn", "Zn", "Zn", "Zn", "Zn", "Zn", "Zn", "Zn", "Zn", "Zn", "Zn", "Zn", "Zn", "Zn", "Zn", "Zn", "Zn", "Zn", "Zn", "Zn", "Zn", "Zn", "Zn", "Zn", "Zn", "Zn", "Zn", "Zn", "Zn", "Zn", "Zn", "Zn", "Zn", "Zn", "Zn", "Zn", "Zn", "Cd", "Cd", "Cd", "Cd", "Se", "Se", "Se", "Se", "Te", "Te", "Te", "Te", "Cd", "Cd", "Cd", "Cd", "Se", "Cd", "Se", "Cd", "Se", "Cd", "Se", "Cd", "Cd", "Te", "Cd", "Te", "Cd", "Te", "Cd", "Te", "Se", "Cd", "Se", "Cd", "Se", "Cd", "Se", "Cd", "Cd", "Te", "Cd", "Te", "Cd", "Te", "Cd", "Te", "Se", "Cd", "Se", "Cd", "Se", "Cd", "Se", "Cd", "Cd", "Te", "Cd", "Te", "Cd", "Te", "Cd", "Te", "Se", "Cd", "Se", "Cd", "Se", "Cd", "Se", "Cd", "Cd", "Cd", "Cd", "Cd", "Te", "Te", "Te", "Te", "Se", "Se", "Se", "Se", "Cd", "Cd", "Cd", "Cd", "Zn", "Zn", "Zn", "Zn", "Zn", "Zn", "Zn", "Zn", "Zn", "Zn", "Zn", "Zn", "Zn", "Zn", "Zn", "Zn", "Zn", "Zn", "Zn", "Zn", "Zn", "Zn", "Zn", "Zn", "Zn", "Zn", "Zn", "Zn", "Zn", "Zn", "Zn", "Zn", "Zn", "Zn", "Zn", "Zn", "Zn", "Zn", "Zn", "Zn", "Zn", "Zn", "Zn", "Zn", "Zn", "Zn", "Zn", "Zn", "Zn", "Zn", "Zn", "Zn", "Zn", "Zn", "Zn", "Zn", "Zn", "Zn", "Zn", "Zn", "Zn", "Zn", "Zn", "Zn", "Zn", "Zn", "Zn", "Zn", "Zn", "Zn", "Zn", "Zn", "Zn", "Zn", "Zn", "Zn", "Zn", "Zn", "Zn", "Zn"], "cartesian_positions_angstrom": [[1.97, 4.904, -16.588], [6.514, 12.55, -16.685], [4.209, 1.203, -16.948], [6.471, 4.904, -16.589], [2.014, 12.55, -16.684], [4.212, 6.182, -16.927], [8.71, 1.203, -16.949], [8.713, 6.181, -16.929], [8.736, 8.712, -16.476], [4.235, 8.712, -16.474], [6.473, 9.986, -16.591], [1.972, 9.986, -16.592], [6.469, 7.435, -16.333], [1.967, 7.434, -16.333], [6.458, 2.34, -16.218], [1.957, 2.34, -16.218], [4.27, 11.322, -16.304], [8.77, 11.322, -16.305], [8.739, 3.677, -16.113], [4.239, 3.678, -16.11], [7.152, 11.311, -14.202], [2.651, 11.311, -14.202], [2.728, 6.13, -14.125], [7.229, 6.13, -14.124], [4.97, 7.404, -14.028], [0.47, 7.404, -14.027], [7.145, 3.648, -14.02], [7.24, 8.685, -14.018], [2.642, 3.648, -14.02], [2.739, 8.686, -14.019], [4.976, 9.96, -14.031], [0.475, 9.96, -14.032], [0.408, 2.317, -13.853], [4.909, 2.317, -13.853], [2.648, 1.108, -13.661], [7.149, 1.109, -13.659], [4.951, 4.994, -13.322], [0.45, 4.994, -13.323], [0.39, 12.47, -13.289], [4.891, 12.47, -13.288], [6.747, 9.684, -11.467], [2.246, 9.684, -11.468], [6.639, 3.006, -11.342], [2.138, 3.006, -11.343], [9.011, 11.191, -11.103], [4.51, 11.192, -11.105], [8.899, 4.5, -10.94], [4.398, 4.499, -10.939], [6.766, 7.956, -9.188], [2.259, 7.956, -9.188], [6.755, 1.527, -8.966], [2.255, 1.528, -8.967], [4.518, 6.275, -8.954], [0.017, 6.272, -8.954], [0.012, 12.535, -8.796], [4.512, 12.535, -8.796], [8.993, 10.968, -6.673], [6.741, 9.502, -6.818], [9.001, 4.765, -6.74], [6.749, 3.287, -6.757], [4.492, 10.97, -6.673], [2.241, 9.501, -6.818], [4.5, 4.766, -6.742], [2.248, 3.287, -6.757], [9.002, 12.537, -4.5], [6.751, 7.905, -4.5], [9.002, 6.213, -4.5], [6.751, 1.58, -4.5], [4.501, 12.537, -4.5], [2.25, 7.905, -4.5], [4.501, 6.213, -4.5], [2.25, 1.58, -4.5], [9.002, 11.068, -2.25], [6.751, 9.598, -2.25], [9.002, 4.744, -2.25], [6.751, 3.273, -2.25], [4.501, 11.068, -2.25], [2.25, 9.598, -2.25], [4.501, 4.744, -2.25], [2.25, 3.273, -2.25], [9.002, 12.537, 0.0], [6.751, 7.905, 0.0], [9.002, 6.213, 0.0], [6.751, 1.58, 0.0], [4.501, 12.537, 0.0], [2.25, 7.905, 0.0], [4.501, 6.213, 0.0], [2.25, 1.58, 0.0], [9.002, 11.068, 2.25], [6.751, 9.598, 2.25], [9.002, 4.744, 2.25], [6.751, 3.273, 2.25], [4.501, 11.068, 2.25], [2.25, 9.598, 2.25], [4.501, 4.744, 2.25], [2.25, 3.273, 2.25], [9.002, 12.537, 4.5], [6.751, 7.905, 4.5], [9.002, 6.213, 4.5], [6.751, 1.58, 4.5], [4.501, 12.537, 4.5], [2.25, 7.905, 4.5], [4.501, 6.213, 4.5], [2.25, 1.58, 4.5], [8.998, 11.091, 6.748], [6.749, 9.615, 6.754], [9.002, 4.636, 6.664], [6.754, 3.167, 6.824], [4.497, 11.092, 6.747], [2.248, 9.615, 6.754], [4.502, 4.635, 6.665], [2.253, 3.167, 6.824], [-0.001, 6.234, 8.751], [4.5, 6.234, 8.751], [8.985, 12.583, 8.968], [4.484, -0.067, 8.968], [2.25, 7.862, 8.965], [6.753, 7.862, 8.964], [6.736, 1.617, 9.198], [2.239, 1.617, 9.198], [0.062, 10.809, 10.965], [4.563, 10.811, 10.967], [4.519, 4.879, 11.067], [0.018, 4.881, 11.068], [2.318, 9.318, 11.359], [6.818, 9.317, 11.36], [6.779, 3.38, 11.434], [2.277, 3.38, 11.434], [4.113, 6.197, 13.218], [8.614, 6.197, 13.219], [8.573, 11.365, 13.337], [4.072, 11.365, 13.338], [6.345, 7.466, 13.624], [1.845, 7.466, 13.623], [8.597, 8.673, 13.815], [4.096, 8.674, 13.816], [8.556, 3.642, 13.873], [4.055, 3.642, 13.874], [1.895, 10.014, 14.066], [6.283, 2.395, 14.024], [6.396, 10.014, 14.066], [1.782, 2.395, 14.024], [8.557, 1.117, 14.053], [4.057, 1.117, 14.056], [6.309, 12.503, 14.095], [1.808, 12.503, 14.095], [1.901, 5.011, 14.1], [6.401, 5.01, 14.101], [0.165, 10.141, 15.977], [4.666, 10.14, 15.978], [0.159, 5.089, 16.025], [4.66, 5.089, 16.026], [6.96, 8.812, 16.382], [2.459, 8.812, 16.382], [7.019, 1.227, 16.366], [2.518, 1.227, 16.366], [6.994, 3.79, 16.611], [2.493, 3.79, 16.611], [0.26, 2.536, 16.551], [4.76, 2.536, 16.554], [2.454, 6.316, 16.532], [6.955, 6.316, 16.533], [4.731, 12.581, 16.692], [0.23, 12.581, 16.692], [6.993, 11.32, 16.735], [0.199, 7.556, 16.626], [4.699, 7.556, 16.627], [2.492, 11.321, 16.735], [3.93, 1.302, 18.923], [8.431, 1.302, 18.922], [6.18, 2.595, 19.009], [3.914, 3.865, 19.12], [1.679, 2.596, 19.008], [8.414, 3.865, 19.121], [6.16, 5.136, 18.885], [3.906, 6.42, 19.469], [1.659, 5.136, 18.885], [8.406, 6.421, 19.469], [6.176, 7.637, 18.854], [3.914, 8.943, 18.811], [1.675, 7.637, 18.853], [8.414, 8.943, 18.809], [6.152, 10.172, 19.059], [3.896, 11.45, 19.524], [1.651, 10.171, 19.059], [8.397, 11.45, 19.526], [6.184, 12.691, 18.948], [1.682, 12.69, 18.95], [4.88, 12.492, 21.833], [0.379, 12.492, 21.834], [7.099, 1.075, 21.33], [4.832, 2.382, 21.48], [2.598, 1.074, 21.329], [0.331, 2.381, 21.479], [7.051, 3.597, 22.054], [4.829, 4.891, 21.466], [2.549, 3.597, 22.053], [0.329, 4.891, 21.466], [7.066, 6.163, 21.855], [4.825, 7.439, 21.844], [2.565, 6.162, 21.855], [0.324, 7.44, 21.843], [7.087, 8.692, 21.26], [4.871, 9.972, 21.492], [2.586, 8.692, 21.261], [0.371, 9.972, 21.493], [7.12, 11.168, 22.165], [2.62, 11.167, 22.167]]}, "structure_relaxed_in_r2scan": {"lattice_angstrom": [[9.002, 0.0, 0.0], [0.0, 12.648, 0.0], [4.281, -4.869, 40.809]], "species": ["Zn", "Zn", "Zn", "Zn", "Zn", "Zn", "Zn", "Zn", "Zn", "Zn", "Zn", "Zn", "Zn", "Zn", "Zn", "Zn", "Zn", "Zn", "Zn", "Zn", "Zn", "Zn", "Zn", "Zn", "Zn", "Zn", "Zn", "Zn", "Zn", "Zn", "Zn", "Zn", "Zn", "Zn", "Zn", "Zn", "Zn", "Zn", "Zn", "Zn", "Cd", "Cd", "Cd", "Cd", "Se", "Se", "Se", "Se", "Te", "Te", "Te", "Te", "Cd", "Cd", "Cd", "Cd", "Se", "Cd", "Se", "Cd", "Se", "Cd", "Se", "Cd", "Cd", "Te", "Cd", "Te", "Cd", "Te", "Cd", "Te", "Se", "Cd", "Se", "Cd", "Se", "Cd", "Se", "Cd", "Cd", "Te", "Cd", "Te", "Cd", "Te", "Cd", "Te", "Se", "Cd", "Se", "Cd", "Se", "Cd", "Se", "Cd", "Cd", "Te", "Cd", "Te", "Cd", "Te", "Cd", "Te", "Se", "Cd", "Se", "Cd", "Se", "Cd", "Se", "Cd", "Cd", "Cd", "Cd", "Cd", "Te", "Te", "Te", "Te", "Se", "Se", "Se", "Se", "Cd", "Cd", "Cd", "Cd", "Zn", "Zn", "Zn", "Zn", "Zn", "Zn", "Zn", "Zn", "Zn", "Zn", "Zn", "Zn", "Zn", "Zn", "Zn", "Zn", "Zn", "Zn", "Zn", "Zn", "Zn", "Zn", "Zn", "Zn", "Zn", "Zn", "Zn", "Zn", "Zn", "Zn", "Zn", "Zn", "Zn", "Zn", "Zn", "Zn", "Zn", "Zn", "Zn", "Zn", "Zn", "Zn", "Zn", "Zn", "Zn", "Zn", "Zn", "Zn", "Zn", "Zn", "Zn", "Zn", "Zn", "Zn", "Zn", "Zn", "Zn", "Zn", "Zn", "Zn", "Zn", "Zn", "Zn", "Zn", "Zn", "Zn", "Zn", "Zn", "Zn", "Zn", "Zn", "Zn", "Zn", "Zn", "Zn", "Zn", "Zn", "Zn", "Zn", "Zn"], "cartesian_positions_angstrom": [[1.944, 4.856, -16.641], [6.466, 12.516, -16.78], [4.187, 1.168, -16.799], [6.445, 4.856, -16.641], [1.966, 12.516, -16.78], [4.193, 6.11, -16.696], [8.688, 1.168, -16.799], [8.694, 6.11, -16.697], [8.694, 8.666, -16.544], [4.194, 8.666, -16.543], [6.446, 9.949, -16.543], [1.945, 9.949, -16.543], [6.439, 7.39, -16.387], [1.939, 7.39, -16.387], [6.446, 2.325, -16.272], [1.946, 2.325, -16.272], [4.211, 11.257, -16.486], [8.712, 11.257, -16.486], [8.726, 3.633, -16.119], [4.225, 3.633, -16.119], [7.15, 11.325, -14.242], [2.649, 11.325, -14.242], [2.656, 6.17, -14.03], [7.157, 6.17, -14.03], [4.912, 7.431, -14.023], [0.411, 7.431, -14.023], [7.107, 3.662, -14.018], [7.187, 8.71, -14.027], [2.606, 3.662, -14.018], [2.686, 8.71, -14.027], [4.934, 10.0, -14.167], [0.433, 10.0, -14.167], [0.379, 2.335, -13.814], [4.88, 2.335, -13.814], [2.628, 1.121, -13.655], [7.129, 1.121, -13.655], [4.883, 4.988, -13.349], [0.382, 4.988, -13.35], [0.361, 12.461, -13.332], [4.861, 12.461, -13.332], [6.821, 9.743, -11.472], [2.32, 9.743, -11.472], [6.761, 3.037, -11.302], [2.26, 3.037, -11.302], [9.083, 11.222, -11.112], [4.582, 11.222, -11.112], [9.015, 4.516, -10.923], [4.514, 4.516, -10.922], [6.798, 7.977, -9.199], [2.296, 7.977, -9.199], [6.805, 1.514, -8.944], [2.305, 1.514, -8.944], [4.545, 6.294, -8.952], [0.044, 6.293, -8.952], [0.056, 12.514, -8.792], [4.556, 12.514, -8.792], [9.019, 10.967, -6.658], [6.768, 9.511, -6.824], [9.025, 4.772, -6.738], [6.773, 3.302, -6.763], [4.519, 10.967, -6.658], [2.267, 9.511, -6.824], [4.524, 4.772, -6.738], [2.272, 3.302, -6.763], [9.002, 12.537, -4.5], [6.751, 7.905, -4.5], [9.002, 6.213, -4.5], [6.751, 1.58, -4.5], [4.501, 12.537, -4.5], [2.25, 7.905, -4.5], [4.501, 6.213, -4.5], [2.25, 1.58, -4.5], [9.002, 11.068, -2.25], [6.751, 9.598, -2.25], [9.002, 4.744, -2.25], [6.751, 3.273, -2.25], [4.501, 11.068, -2.25], [2.25, 9.598, -2.25], [4.501, 4.744, -2.25], [2.25, 3.273, -2.25], [9.002, 12.537, 0.0], [6.751, 7.905, 0.0], [9.002, 6.213, 0.0], [6.751, 1.58, 0.0], [4.501, 12.537, 0.0], [2.25, 7.905, 0.0], [4.501, 6.213, 0.0], [2.25, 1.58, 0.0], [9.002, 11.068, 2.25], [6.751, 9.598, 2.25], [9.002, 4.744, 2.25], [6.751, 3.273, 2.25], [4.501, 11.068, 2.25], [2.25, 9.598, 2.25], [4.501, 4.744, 2.25], [2.25, 3.273, 2.25], [9.002, 12.537, 4.5], [6.751, 7.905, 4.5], [9.002, 6.213, 4.5], [6.751, 1.58, 4.5], [4.501, 12.537, 4.5], [2.25, 7.905, 4.5], [4.501, 6.213, 4.5], [2.25, 1.58, 4.5], [8.985, 11.105, 6.748], [6.736, 9.642, 6.742], [8.987, 4.624, 6.646], [6.738, 3.168, 6.828], [4.484, 11.105, 6.748], [2.236, 9.642, 6.742], [4.486, 4.623, 6.646], [2.237, 3.168, 6.828], [-0.044, 6.218, 8.73], [4.457, 6.218, 8.73], [8.961, 12.566, 8.999], [4.46, -0.082, 8.999], [2.208, 7.855, 8.921], [6.709, 7.855, 8.921], [6.712, 1.614, 9.197], [2.212, 1.614, 9.197], [-0.0, 10.82, 11.001], [4.501, 10.82, 11.002], [4.469, 4.919, 11.055], [-0.032, 4.919, 11.055], [2.259, 9.324, 11.315], [6.76, 9.324, 11.315], [6.732, 3.451, 11.386], [2.231, 3.451, 11.386], [4.12, 6.212, 13.243], [8.62, 6.212, 13.243], [8.591, 11.347, 13.421], [4.09, 11.347, 13.421], [6.351, 7.499, 13.609], [1.85, 7.499, 13.609], [8.595, 8.69, 13.868], [4.094, 8.69, 13.868], [8.547, 3.678, 13.947], [4.046, 3.678, 13.947], [1.866, 10.036, 14.05], [6.283, 2.414, 13.962], [6.367, 10.036, 14.05], [1.783, 2.414, 13.962], [8.568, 1.139, 14.043], [4.067, 1.139, 14.043], [6.328, 12.538, 14.023], [1.827, 12.538, 14.023], [1.861, 5.036, 14.092], [6.362, 5.036, 14.092], [0.226, 10.071, 16.131], [4.727, 10.071, 16.132], [0.211, 5.048, 16.171], [4.711, 5.048, 16.171], [6.999, 8.767, 16.316], [2.498, 8.767, 16.316], [7.03, 1.183, 16.405], [2.529, 1.183, 16.405], [7.007, 3.743, 16.47], [2.506, 3.743, 16.47], [0.274, 2.472, 16.488], [4.774, 2.472, 16.488], [2.483, 6.266, 16.562], [6.984, 6.266, 16.563], [4.76, 12.561, 16.596], [0.26, 12.561, 16.596], [7.009, 11.276, 16.739], [0.223, 7.53, 16.579], [4.724, 7.53, 16.58], [2.509, 11.276, 16.739], [3.999, 1.266, 19.056], [8.5, 1.266, 19.056], [6.265, 2.53, 18.863], [4.007, 3.81, 18.875], [1.764, 2.53, 18.863], [8.508, 3.81, 18.875], [6.251, 5.044, 19.2], [3.997, 6.322, 19.239], [1.75, 5.044, 19.2], [8.498, 6.322, 19.239], [6.244, 7.575, 18.816], [3.985, 8.852, 18.889], [1.744, 7.575, 18.816], [8.486, 8.852, 18.888], [6.251, 10.094, 19.215], [4.003, 11.38, 19.153], [1.75, 10.094, 19.215], [8.504, 11.38, 19.154], [6.242, 12.642, 19.007], [1.741, 12.642, 19.007], [4.797, 12.58, 21.684], [0.296, 12.58, 21.684], [7.025, 1.204, 21.446], [4.778, 2.466, 21.695], [2.524, 1.204, 21.446], [0.277, 2.466, 21.694], [7.003, 3.709, 21.961], [4.754, 4.983, 21.643], [2.502, 3.709, 21.961], [0.253, 4.983, 21.643], [7.005, 6.24, 21.675], [4.754, 7.529, 21.79], [2.504, 6.24, 21.675], [0.253, 7.529, 21.79], [7.013, 8.785, 21.473], [4.783, 10.075, 21.518], [2.512, 8.785, 21.473], [0.283, 10.075, 21.519], [7.054, 11.289, 22.015], [2.554, 11.289, 22.016]]}}, {"contact_face": "(10-10)", "contact_strains_percent": [-3.8, -5.9], "area_angstrom2": 113.9, "formula": "Cd43Se24Te20Zn121", "electron_barrier_eV": 0.15, "hole_barrier_eV": 0.95, "interface_energy_J_per_m2": 0.33, "k_mesh": [4, 2, 1], "largest_force_eV_per_angstrom": 0.035, "relaxation_settled": true, "thickest_mixed_layer_angstrom": 0.1, "contact_atoms": 121, "contact_atoms_over_3.6_angstrom_from_the_semiconductors": 89, "structure_from_the_learned_potential": {"lattice_angstrom": [[9.002, 0.0, 0.0], [0.0, 12.648, 0.0], [-3.116, 5.075, 40.905]], "species": ["Zn", "Zn", "Zn", "Zn", "Zn", "Zn", "Zn", "Zn", "Zn", "Zn", "Zn", "Zn", "Zn", "Zn", "Zn", "Zn", "Zn", "Zn", "Zn", "Zn", "Zn", "Zn", "Zn", "Zn", "Zn", "Zn", "Zn", "Zn", "Zn", "Zn", "Zn", "Zn", "Zn", "Zn", "Zn", "Zn", "Zn", "Zn", "Zn", "Zn", "Cd", "Cd", "Cd", "Cd", "Se", "Se", "Se", "Se", "Te", "Te", "Te", "Te", "Cd", "Cd", "Cd", "Cd", "Se", "Cd", "Se", "Cd", "Se", "Cd", "Se", "Cd", "Cd", "Te", "Cd", "Te", "Cd", "Te", "Cd", "Te", "Se", "Cd", "Se", "Cd", "Se", "Cd", "Se", "Cd", "Cd", "Te", "Cd", "Te", "Cd", "Te", "Cd", "Te", "Se", "Cd", "Se", "Cd", "Se", "Cd", "Se", "Cd", "Cd", "Te", "Cd", "Te", "Cd", "Te", "Cd", "Te", "Se", "Cd", "Se", "Cd", "Se", "Cd", "Se", "Cd", "Cd", "Cd", "Cd", "Cd", "Te", "Te", "Te", "Te", "Se", "Se", "Se", "Se", "Zn", "Cd", "Cd", "Cd", "Zn", "Zn", "Zn", "Zn", "Zn", "Zn", "Zn", "Zn", "Zn", "Zn", "Zn", "Zn", "Zn", "Zn", "Zn", "Zn", "Zn", "Zn", "Zn", "Zn", "Zn", "Zn", "Zn", "Zn", "Zn", "Zn", "Zn", "Zn", "Zn", "Zn", "Zn", "Zn", "Zn", "Zn", "Zn", "Zn", "Zn", "Zn", "Zn", "Zn", "Zn", "Zn", "Zn", "Zn", "Zn", "Zn", "Zn", "Zn", "Zn", "Zn", "Zn", "Zn", "Zn", "Zn", "Zn", "Zn", "Zn", "Zn", "Zn", "Zn", "Zn", "Zn", "Zn", "Zn", "Zn", "Zn", "Zn", "Zn", "Zn", "Zn", "Zn", "Zn", "Zn", "Zn", "Zn", "Zn", "Zn", "Zn", "Zn", "Zn"], "cartesian_positions_angstrom": [[7.655, -0.083, -16.839], [3.158, -0.084, -16.848], [3.135, 4.999, -16.739], [7.632, 7.525, -16.538], [7.654, 5.001, -16.778], [3.13, 7.529, -16.549], [3.137, 2.451, -16.589], [7.638, 2.454, -16.593], [3.14, 10.054, -16.754], [7.639, 10.051, -16.757], [5.384, 3.73, -16.35], [0.879, 3.728, -16.33], [5.347, 11.316, -16.252], [0.845, 11.317, -16.25], [0.899, 1.193, -16.432], [5.4, 1.194, -16.419], [0.871, 6.273, -16.337], [5.375, 6.271, -16.372], [0.879, 8.783, -16.309], [5.379, 8.782, -16.308], [1.851, 10.042, -14.137], [6.352, 10.042, -14.137], [1.852, 5.044, -14.134], [6.353, 5.048, -14.156], [6.349, 12.566, -14.118], [1.851, 12.566, -14.118], [6.303, 2.455, -14.017], [1.802, 2.451, -14.013], [4.051, 3.736, -13.922], [-0.451, 3.734, -13.909], [-0.441, 1.179, -13.83], [4.06, 1.18, -13.824], [4.079, 8.73, -13.823], [-0.422, 8.731, -13.821], [1.819, 7.504, -13.728], [6.319, 7.503, -13.728], [-0.447, 11.344, -13.421], [4.056, 11.344, -13.42], [-0.426, 6.233, -13.215], [4.078, 6.231, -13.214], [6.731, 3.395, -11.418], [2.234, 3.397, -11.417], [2.303, 9.308, -11.383], [6.807, 9.31, -11.383], [4.476, 4.903, -11.054], [-0.028, 4.902, -11.056], [9.069, 10.83, -11.024], [4.566, 10.826, -11.023], [6.752, 1.618, -9.194], [2.252, 1.619, -9.196], [6.752, 7.882, -8.966], [2.25, 7.881, -8.966], [4.504, 12.574, -8.989], [0.004, 12.575, -8.987], [-0.002, 6.249, -8.748], [4.5, 6.249, -8.749], [8.999, 11.098, -6.749], [6.749, 9.623, -6.748], [9.005, 4.638, -6.668], [6.754, 3.167, -6.824], [4.498, 11.098, -6.749], [2.248, 9.622, -6.749], [4.504, 4.639, -6.668], [2.254, 3.168, -6.824], [9.002, 12.537, -4.5], [6.751, 7.905, -4.5], [9.002, 6.213, -4.5], [6.751, 1.58, -4.5], [4.501, 12.537, -4.5], [2.25, 7.905, -4.5], [4.501, 6.213, -4.5], [2.25, 1.58, -4.5], [9.002, 11.068, -2.25], [6.751, 9.598, -2.25], [9.002, 4.744, -2.25], [6.751, 3.273, -2.25], [4.501, 11.068, -2.25], [2.25, 9.598, -2.25], [4.501, 4.744, -2.25], [2.25, 3.273, -2.25], [9.002, 12.537, 0.0], [6.751, 7.905, 0.0], [9.002, 6.213, 0.0], [6.751, 1.58, 0.0], [4.501, 12.537, 0.0], [2.25, 7.905, 0.0], [4.501, 6.213, 0.0], [2.25, 1.58, 0.0], [9.002, 11.068, 2.25], [6.751, 9.598, 2.25], [9.002, 4.744, 2.25], [6.751, 3.273, 2.25], [4.501, 11.068, 2.25], [2.25, 9.598, 2.25], [4.501, 4.744, 2.25], [2.25, 3.273, 2.25], [9.002, 12.537, 4.5], [6.751, 7.905, 4.5], [9.002, 6.213, 4.5], [6.751, 1.58, 4.5], [4.501, 12.537, 4.5], [2.25, 7.905, 4.5], [4.501, 6.213, 4.5], [2.25, 1.58, 4.5], [8.992, 10.936, 6.645], [6.749, 9.454, 6.852], [8.995, 4.787, 6.76], [6.745, 3.316, 6.735], [4.509, 10.938, 6.648], [2.252, 9.493, 6.816], [4.493, 4.786, 6.755], [2.244, 3.293, 6.764], [8.978, 12.552, 8.709], [4.522, 12.526, 8.737], [4.514, 6.29, 8.983], [8.952, 6.293, 8.986], [6.746, 1.537, 8.926], [2.254, 1.487, 8.949], [2.238, 7.943, 9.184], [6.731, 8.025, 9.312], [4.574, 4.462, 10.928], [0.061, 4.468, 10.931], [8.886, 11.135, 10.998], [4.603, 11.124, 11.017], [6.751, 9.842, 11.323], [2.319, 2.982, 11.312], [6.824, 2.96, 11.33], [2.253, 9.698, 11.406], [8.642, 12.487, 13.171], [4.168, 12.47, 13.169], [4.085, 4.995, 13.301], [8.588, 4.991, 13.313], [1.883, 1.097, 13.58], [8.566, 9.898, 13.608], [6.382, 1.098, 13.619], [8.629, 2.313, 13.75], [4.128, 2.304, 13.754], [6.321, 8.653, 13.716], [4.096, 9.915, 13.822], [4.088, 7.401, 14.025], [8.58, 7.389, 14.038], [1.937, 11.289, 14.019], [1.8, 8.682, 13.954], [1.912, 3.64, 14.016], [6.408, 3.642, 14.026], [1.827, 6.133, 14.053], [6.319, 6.128, 14.065], [6.435, 11.271, 14.07], [0.166, 11.354, 15.882], [4.724, 3.699, 15.999], [0.221, 3.714, 15.984], [4.691, 11.361, 16.001], [7.02, 7.513, 16.261], [2.53, 7.5, 16.295], [2.499, 2.408, 16.304], [7.002, 2.414, 16.334], [0.266, 8.784, 16.406], [2.506, 10.063, 16.468], [4.767, 8.798, 16.517], [2.46, 12.568, 16.43], [6.971, 12.575, 16.432], [4.709, 1.173, 16.769], [0.213, 1.168, 16.73], [7.015, 10.061, 16.507], [2.529, 4.936, 16.558], [7.033, 4.936, 16.566], [4.771, 6.222, 16.595], [0.257, 6.212, 16.685], [6.418, 3.694, 18.952], [1.907, 3.695, 18.91], [6.406, 6.248, 18.832], [1.897, 6.24, 18.856], [6.374, 8.763, 18.753], [1.884, 8.757, 18.716], [6.404, 11.296, 18.97], [1.91, 11.295, 18.974], [6.448, 1.177, 18.793], [1.943, 1.179, 18.768], [8.648, 4.974, 19.168], [4.152, 4.958, 18.999], [8.596, 7.541, 19.394], [4.094, 7.498, 19.389], [8.646, 10.052, 18.846], [4.133, 10.029, 19.124], [8.656, 12.544, 19.397], [4.144, 12.563, 19.372], [8.652, 2.432, 19.314], [4.153, 2.444, 19.348], [5.897, 4.996, 21.54], [1.403, 5.0, 21.527], [5.979, 7.528, 21.256], [1.478, 7.545, 21.247], [5.931, 10.035, 21.633], [1.426, 10.031, 21.78], [5.954, 12.576, 21.425], [1.445, 12.569, 21.45], [5.935, 2.438, 21.442], [1.442, 2.438, 21.384], [8.151, 6.265, 21.909], [3.643, 6.265, 21.912], [8.162, 8.77, 21.937], [3.673, 8.769, 21.926], [8.158, 11.305, 21.838], [3.664, 11.309, 21.82], [8.161, 1.182, 21.986], [3.654, 1.179, 21.989], [8.133, 3.719, 21.8], [3.624, 3.721, 21.812]]}, "structure_relaxed_in_r2scan": {"lattice_angstrom": [[9.002, 0.0, 0.0], [0.0, 12.648, 0.0], [-3.247, 5.056, 40.88]], "species": ["Zn", "Zn", "Zn", "Zn", "Zn", "Zn", "Zn", "Zn", "Zn", "Zn", "Zn", "Zn", "Zn", "Zn", "Zn", "Zn", "Zn", "Zn", "Zn", "Zn", "Zn", "Zn", "Zn", "Zn", "Zn", "Zn", "Zn", "Zn", "Zn", "Zn", "Zn", "Zn", "Zn", "Zn", "Zn", "Zn", "Zn", "Zn", "Zn", "Zn", "Cd", "Cd", "Cd", "Cd", "Se", "Se", "Se", "Se", "Te", "Te", "Te", "Te", "Cd", "Cd", "Cd", "Cd", "Se", "Cd", "Se", "Cd", "Se", "Cd", "Se", "Cd", "Cd", "Te", "Cd", "Te", "Cd", "Te", "Cd", "Te", "Se", "Cd", "Se", "Cd", "Se", "Cd", "Se", "Cd", "Cd", "Te", "Cd", "Te", "Cd", "Te", "Cd", "Te", "Se", "Cd", "Se", "Cd", "Se", "Cd", "Se", "Cd", "Cd", "Te", "Cd", "Te", "Cd", "Te", "Cd", "Te", "Se", "Cd", "Se", "Cd", "Se", "Cd", "Se", "Cd", "Cd", "Cd", "Cd", "Cd", "Te", "Te", "Te", "Te", "Se", "Se", "Se", "Se", "Zn", "Cd", "Cd", "Cd", "Zn", "Zn", "Zn", "Zn", "Zn", "Zn", "Zn", "Zn", "Zn", "Zn", "Zn", "Zn", "Zn", "Zn", "Zn", "Zn", "Zn", "Zn", "Zn", "Zn", "Zn", "Zn", "Zn", "Zn", "Zn", "Zn", "Zn", "Zn", "Zn", "Zn", "Zn", "Zn", "Zn", "Zn", "Zn", "Zn", "Zn", "Zn", "Zn", "Zn", "Zn", "Zn", "Zn", "Zn", "Zn", "Zn", "Zn", "Zn", "Zn", "Zn", "Zn", "Zn", "Zn", "Zn", "Zn", "Zn", "Zn", "Zn", "Zn", "Zn", "Zn", "Zn", "Zn", "Zn", "Zn", "Zn", "Zn", "Zn", "Zn", "Zn", "Zn", "Zn", "Zn", "Zn", "Zn", "Zn", "Zn", "Zn", "Zn", "Zn"], "cartesian_positions_angstrom": [[7.718, -0.097, -16.757], [3.222, -0.098, -16.782], [3.205, 4.982, -16.622], [7.704, 7.512, -16.561], [7.723, 4.984, -16.654], [3.199, 7.516, -16.555], [3.2, 2.423, -16.524], [7.704, 2.43, -16.538], [3.21, 10.03, -16.589], [7.709, 10.028, -16.598], [5.457, 3.711, -16.395], [0.952, 3.709, -16.373], [5.432, 11.294, -16.329], [0.935, 11.294, -16.338], [0.96, 1.17, -16.451], [5.46, 1.171, -16.451], [0.938, 6.254, -16.365], [5.446, 6.253, -16.406], [0.946, 8.761, -16.306], [5.45, 8.759, -16.318], [1.783, 10.037, -14.091], [6.285, 10.034, -14.094], [1.798, 5.017, -14.095], [6.298, 5.02, -14.119], [6.308, 12.553, -14.056], [1.807, 12.553, -14.041], [6.265, 2.433, -14.003], [1.764, 2.428, -13.995], [4.001, 3.726, -14.034], [-0.501, 3.726, -14.024], [-0.486, 1.166, -13.939], [4.016, 1.166, -13.935], [4.008, 8.72, -13.882], [-0.493, 8.721, -13.87], [1.774, 7.497, -13.766], [6.274, 7.495, -13.777], [-0.475, 11.33, -13.422], [4.029, 11.329, -13.428], [-0.462, 6.212, -13.249], [4.043, 6.212, -13.244], [6.713, 3.462, -11.414], [2.218, 3.457, -11.412], [2.28, 9.328, -11.36], [6.786, 9.352, -11.352], [4.45, 4.934, -11.048], [-0.051, 4.931, -11.053], [9.036, 10.847, -11.004], [4.525, 10.84, -11.008], [6.725, 1.624, -9.207], [2.226, 1.625, -9.204], [6.727, 7.876, -8.952], [2.224, 7.874, -8.947], [4.475, 12.573, -8.989], [-0.025, 12.577, -8.984], [-0.028, 6.231, -8.737], [4.473, 6.234, -8.735], [8.992, 11.102, -6.742], [6.743, 9.637, -6.753], [8.995, 4.632, -6.651], [6.746, 3.171, -6.834], [4.492, 11.102, -6.743], [2.242, 9.639, -6.752], [4.496, 4.633, -6.65], [2.246, 3.174, -6.833], [9.002, 12.537, -4.5], [6.751, 7.905, -4.5], [9.002, 6.213, -4.5], [6.751, 1.58, -4.5], [4.501, 12.537, -4.5], [2.25, 7.905, -4.5], [4.501, 6.213, -4.5], [2.25, 1.58, -4.5], [9.002, 11.068, -2.25], [6.751, 9.598, -2.25], [9.002, 4.744, -2.25], [6.751, 3.273, -2.25], [4.501, 11.068, -2.25], [2.25, 9.598, -2.25], [4.501, 4.744, -2.25], [2.25, 3.273, -2.25], [9.002, 12.537, 0.0], [6.751, 7.905, 0.0], [9.002, 6.213, 0.0], [6.751, 1.58, 0.0], [4.501, 12.537, 0.0], [2.25, 7.905, 0.0], [4.501, 6.213, 0.0], [2.25, 1.58, 0.0], [9.002, 11.068, 2.25], [6.751, 9.598, 2.25], [9.002, 4.744, 2.25], [6.751, 3.273, 2.25], [4.501, 11.068, 2.25], [2.25, 9.598, 2.25], [4.501, 4.744, 2.25], [2.25, 3.273, 2.25], [9.002, 12.537, 4.5], [6.751, 7.905, 4.5], [9.002, 6.213, 4.5], [6.751, 1.58, 4.5], [4.501, 12.537, 4.5], [2.25, 7.905, 4.5], [4.501, 6.213, 4.5], [2.25, 1.58, 4.5], [8.97, 10.928, 6.624], [6.728, 9.462, 6.853], [8.984, 4.792, 6.752], [6.731, 3.335, 6.732], [4.489, 10.93, 6.625], [2.231, 9.505, 6.814], [4.479, 4.796, 6.753], [2.234, 3.308, 6.763], [8.918, 12.526, 8.698], [4.472, 12.493, 8.729], [4.477, 6.299, 8.989], [8.921, 6.298, 8.984], [6.688, 1.524, 8.891], [2.202, 1.462, 8.909], [2.197, 7.958, 9.178], [6.698, 8.033, 9.305], [4.425, 4.462, 10.891], [-0.08, 4.464, 10.89], [8.811, 11.168, 11.008], [4.537, 11.147, 11.026], [6.685, 9.893, 11.28], [2.169, 2.978, 11.27], [6.673, 2.97, 11.295], [2.178, 9.73, 11.405], [8.672, 12.512, 13.209], [4.2, 12.49, 13.218], [4.152, 4.982, 13.311], [8.654, 4.978, 13.315], [1.918, 1.14, 13.56], [8.607, 9.953, 13.733], [6.415, 1.142, 13.616], [8.659, 2.35, 13.792], [4.159, 2.344, 13.796], [6.36, 8.711, 13.753], [4.13, 9.973, 13.944], [4.132, 7.431, 13.975], [8.621, 7.417, 13.98], [1.94, 11.324, 14.002], [1.852, 8.706, 13.949], [1.924, 3.667, 13.987], [6.421, 3.674, 14.006], [1.884, 6.17, 13.952], [6.381, 6.175, 13.962], [6.432, 11.313, 14.066], [0.232, 11.343, 15.974], [4.78, 3.686, 16.112], [0.279, 3.693, 16.091], [4.771, 11.334, 16.172], [7.068, 7.486, 16.304], [2.574, 7.478, 16.328], [2.536, 2.392, 16.265], [7.044, 2.401, 16.288], [0.311, 8.766, 16.371], [2.545, 10.035, 16.432], [4.818, 8.759, 16.479], [2.529, 12.546, 16.526], [7.043, 12.554, 16.551], [4.774, 1.171, 16.586], [0.276, 1.162, 16.577], [7.057, 10.026, 16.484], [2.565, 4.919, 16.577], [7.073, 4.927, 16.583], [4.812, 6.202, 16.478], [0.307, 6.205, 16.547], [6.402, 3.677, 18.878], [1.899, 3.678, 18.882], [6.385, 6.239, 18.888], [1.882, 6.232, 18.898], [6.375, 8.765, 18.799], [1.878, 8.762, 18.73], [6.401, 11.282, 18.994], [1.898, 11.277, 18.982], [6.419, 1.172, 18.817], [1.914, 1.172, 18.791], [8.638, 4.966, 19.057], [4.143, 4.961, 18.958], [8.602, 7.521, 19.374], [4.094, 7.497, 19.382], [8.643, 10.038, 18.838], [4.132, 10.031, 18.992], [8.654, 12.534, 19.354], [4.141, 12.546, 19.333], [8.643, 2.431, 19.284], [4.142, 2.438, 19.304], [5.932, 4.975, 21.669], [1.433, 4.981, 21.64], [5.968, 7.51, 21.365], [1.471, 7.534, 21.334], [5.936, 10.02, 21.641], [1.434, 10.015, 21.835], [5.932, 12.562, 21.552], [1.429, 12.552, 21.552], [5.954, 2.438, 21.419], [1.457, 2.433, 21.4], [8.175, 6.244, 21.886], [3.667, 6.244, 21.9], [8.172, 8.757, 21.981], [3.686, 8.758, 21.966], [8.161, 11.293, 21.852], [3.666, 11.292, 21.823], [8.164, 1.174, 22.012], [3.659, 1.17, 22.008], [8.173, 3.7, 21.798], [3.667, 3.701, 21.818]]}}, {"contact_face": "(10-10)", "contact_strains_percent": [2.2, -1.6], "area_angstrom2": 113.9, "formula": "Cd46Se24Te26Zn110", "electron_barrier_eV": -0.01, "hole_barrier_eV": 1.11, "interface_energy_J_per_m2": 0.59, "k_mesh": [4, 2, 1], "largest_force_eV_per_angstrom": 0.072, "relaxation_settled": true, "thickest_mixed_layer_angstrom": 0.1, "contact_atoms": 110, "contact_atoms_over_3.6_angstrom_from_the_semiconductors": 81, "structure_from_the_learned_potential": {"lattice_angstrom": [[4.501, 6.324, 0.0], [-13.502, 6.324, 0.0], [5.374, -1.218, 42.166]], "species": ["Zn", "Zn", "Zn", "Zn", "Zn", "Zn", "Zn", "Zn", "Zn", "Zn", "Zn", "Zn", "Zn", "Zn", "Zn", "Zn", "Zn", "Zn", "Zn", "Zn", "Zn", "Zn", "Zn", "Zn", "Zn", "Zn", "Zn", "Zn", "Zn", "Zn", "Zn", "Zn", "Zn", "Zn", "Zn", "Zn", "Te", "Te", "Te", "Cd", "Te", "Te", "Te", "Cd", "Cd", "Cd", "Cd", "Se", "Cd", "Cd", "Cd", "Se", "Se", "Se", "Te", "Te", "Te", "Te", "Cd", "Cd", "Cd", "Cd", "Se", "Cd", "Se", "Cd", "Se", "Cd", "Se", "Cd", "Cd", "Te", "Cd", "Te", "Cd", "Te", "Cd", "Te", "Se", "Cd", "Se", "Cd", "Se", "Cd", "Se", "Cd", "Cd", "Te", "Cd", "Te", "Cd", "Te", "Cd", "Te", "Se", "Cd", "Se", "Cd", "Se", "Cd", "Se", "Cd", "Cd", "Te", "Cd", "Te", "Cd", "Te", "Cd", "Te", "Se", "Cd", "Se", "Cd", "Se", "Cd", "Se", "Cd", "Cd", "Cd", "Cd", "Cd", "Te", "Te", "Te", "Te", "Se", "Se", "Se", "Se", "Cd", "Zn", "Cd", "Zn", "Zn", "Zn", "Zn", "Zn", "Zn", "Zn", "Zn", "Zn", "Zn", "Zn", "Zn", "Zn", "Zn", "Zn", "Zn", "Zn", "Zn", "Zn", "Zn", "Zn", "Zn", "Zn", "Zn", "Zn", "Zn", "Zn", "Zn", "Zn", "Zn", "Zn", "Zn", "Zn", "Zn", "Zn", "Zn", "Zn", "Zn", "Zn", "Zn", "Zn", "Zn", "Zn", "Zn", "Zn", "Zn", "Zn", "Zn", "Zn", "Zn", "Zn", "Zn", "Zn", "Zn", "Zn", "Zn", "Zn", "Zn", "Zn", "Zn", "Zn", "Zn", "Zn", "Zn", "Zn", "Zn", "Zn", "Zn", "Zn", "Zn", "Zn", "Zn", "Zn"], "cartesian_positions_angstrom": [[-0.694, 6.821, -19.177], [-4.207, 2.966, -19.41], [-2.808, 5.187, -19.416], [4.631, 6.225, -19.486], [-7.146, 3.407, -19.353], [3.21, 4.076, -19.544], [-5.586, 5.467, -19.275], [-4.052, 7.582, -19.142], [1.62, 2.012, -19.379], [-9.245, 8.002, -19.319], [0.486, 4.434, -19.417], [-10.799, 5.984, -18.852], [-7.783, 10.181, -19.023], [-1.237, 2.455, -19.34], [-8.262, 5.689, -18.878], [-6.668, 7.853, -18.622], [1.938, 6.556, -19.282], [-5.229, 9.887, -19.402], [-1.135, 8.594, -17.424], [-2.406, 6.393, -17.192], [-2.59, 3.527, -17.36], [-6.71, 4.516, -17.008], [-4.988, 6.65, -16.857], [0.087, 3.04, -17.228], [1.505, 5.299, -17.122], [-8.475, 9.014, -16.728], [-9.99, 6.919, -16.434], [-6.977, 11.089, -16.457], [-1.532, 1.076, -16.928], [-12.485, 7.082, -16.869], [-9.513, 11.342, -16.842], [-3.382, 8.604, -16.169], [-7.503, 6.751, -16.144], [-11.024, 9.262, -16.346], [-8.983, 4.588, -15.961], [-5.945, 8.844, -15.845], [-0.635, 5.087, -15.61], [-4.438, 4.305, -15.511], [-2.231, 1.618, -13.868], [-9.115, 6.208, -13.645], [-2.357, 8.026, -13.603], [-11.209, 8.199, -13.651], [-6.685, 7.829, -13.416], [-4.393, 6.169, -13.132], [-0.007, 6.482, -13.142], [0.058, 0.335, -13.019], [-2.215, 3.146, -11.45], [-9.04, 4.868, -11.313], [-6.871, 3.3, -11.295], [-6.69, 9.637, -11.217], [2.265, 3.395, -11.26], [-8.936, 11.117, -11.189], [-0.047, 4.754, -11.163], [-4.489, 4.562, -11.081], [-2.289, 7.921, -9.037], [-2.242, 1.572, -9.079], [-11.246, 7.968, -9.047], [-6.708, 7.896, -9.016], [-9.002, 6.274, -8.989], [-4.473, 6.163, -8.917], [-8.977, 12.579, -8.9], [-0.025, 6.252, -8.914], [-9.006, 4.763, -6.775], [-6.727, 9.577, -6.748], [-4.505, 4.692, -6.71], [-6.78, 3.252, -6.753], [-8.986, 11.048, -6.733], [2.251, 3.27, -6.74], [-0.012, 4.727, -6.734], [-2.249, 3.226, -6.777], [-9.002, 6.213, -4.5], [-6.751, 7.905, -4.5], [-4.501, 6.213, -4.5], [-2.25, 7.905, -4.5], [-9.002, 12.537, -4.5], [-11.252, 7.905, -4.5], [0.0, 6.213, -4.5], [-2.25, 1.58, -4.5], [-9.002, 4.744, -2.25], [-6.751, 9.598, -2.25], [-4.501, 4.744, -2.25], [-6.751, 3.273, -2.25], [-9.002, 11.068, -2.25], [2.25, 3.273, -2.25], [0.0, 4.744, -2.25], [-2.25, 3.273, -2.25], [-9.002, 6.213, 0.0], [-6.751, 7.905, 0.0], [-4.501, 6.213, 0.0], [-2.25, 7.905, 0.0], [-9.002, 12.537, 0.0], [-11.252, 7.905, 0.0], [0.0, 6.213, 0.0], [-2.25, 1.58, 0.0], [-9.002, 4.744, 2.25], [-6.751, 9.598, 2.25], [-4.501, 4.744, 2.25], [-6.751, 3.273, 2.25], [-9.002, 11.068, 2.25], [2.25, 3.273, 2.25], [0.0, 4.744, 2.25], [-2.25, 3.273, 2.25], [-9.002, 6.213, 4.5], [-6.751, 7.905, 4.5], [-4.501, 6.213, 4.5], [-2.25, 7.905, 4.5], [-9.002, 12.537, 4.5], [-11.252, 7.905, 4.5], [0.0, 6.213, 4.5], [-2.25, 1.58, 4.5], [-9.061, 4.643, 6.639], [-6.838, 9.534, 6.791], [-4.454, 4.703, 6.704], [-6.746, 3.294, 6.736], [-9.048, 11.046, 6.724], [2.231, 3.197, 6.823], [0.013, 4.727, 6.736], [-2.208, 3.202, 6.818], [0.01, 6.287, 8.891], [-4.365, 6.299, 8.803], [4.462, 6.27, 8.891], [-9.054, 6.163, 8.786], [-6.766, 7.741, 8.984], [-11.258, 7.872, 9.138], [-2.261, 1.672, 9.215], [-2.177, 8.046, 9.072], [-0.1, 4.667, 11.006], [-9.063, 10.89, 10.934], [-9.116, 4.348, 10.788], [-3.933, 5.06, 11.169], [2.161, 3.19, 11.474], [-2.179, 3.264, 11.367], [-6.984, 9.245, 11.326], [-2.812, 9.063, 11.451], [-3.721, 6.926, 12.811], [-5.705, 4.558, 12.781], [-0.109, 5.915, 13.179], [-8.613, 11.788, 13.216], [-8.191, 5.223, 12.891], [-0.588, 1.407, 13.872], [-6.496, 7.038, 13.369], [-1.393, 8.257, 13.31], [-11.574, 7.555, 13.693], [-3.147, 1.738, 13.303], [-4.995, 9.096, 13.376], [-9.047, 7.36, 13.956], [-10.625, 5.271, 13.974], [0.91, 3.559, 14.059], [-10.053, 9.699, 14.104], [2.39, 5.727, 14.028], [-1.629, 3.71, 13.858], [-7.545, 9.478, 14.045], [-4.784, 5.939, 15.132], [-4.29, 10.453, 15.41], [-6.135, 3.754, 15.249], [-2.143, 5.864, 14.925], [-3.459, 3.581, 15.558], [0.647, 0.569, 16.332], [-5.985, 8.367, 15.87], [-7.434, 6.263, 15.822], [-0.195, 7.577, 15.453], [3.568, 4.858, 16.377], [2.137, 2.653, 16.4], [0.892, 5.159, 16.12], [-2.078, 0.973, 16.165], [-3.238, 8.101, 15.397], [-0.556, 2.999, 16.206], [-8.766, 8.735, 16.363], [-10.18, 6.565, 16.344], [-7.204, 10.82, 16.338], [-2.402, 4.327, 18.35], [-12.151, 7.948, 18.648], [-7.42, 4.576, 17.719], [-3.8, 2.123, 17.879], [-8.591, 11.777, 18.504], [-4.396, 8.83, 17.832], [-0.868, 6.279, 17.625], [-10.604, 10.062, 18.668], [-5.882, 6.691, 18.018], [-4.889, 4.389, 17.548], [-1.308, 1.89, 18.544], [-10.052, 4.913, 18.321], [-1.863, 8.605, 18.282], [1.765, 6.146, 18.578], [-7.041, 9.099, 18.29], [-3.354, 6.486, 17.427], [0.218, 4.061, 18.462], [-8.562, 6.996, 18.33], [-3.135, 3.112, 20.513], [-12.222, 6.442, 20.7], [-3.8, 10.014, 20.141], [-0.247, 7.386, 20.162], [-9.223, 10.62, 20.744], [-5.34, 7.884, 20.366], [-1.704, 5.333, 20.925], [-10.739, 8.55, 20.713], [-6.794, 5.765, 20.392], [-5.729, 3.461, 20.808], [2.988, 6.752, 20.908], [-6.517, 10.327, 20.526], [-2.77, 7.668, 20.629], [0.997, 5.064, 20.742], [-8.026, 8.199, 20.531], [-4.211, 5.517, 20.056], [-0.329, 2.804, 20.691], [-9.504, 6.097, 20.627]]}, "structure_relaxed_in_r2scan": {"lattice_angstrom": [[4.501, 6.324, 0.0], [-13.502, 6.324, 0.0], [5.406, -1.182, 42.095]], "species": ["Zn", "Zn", "Zn", "Zn", "Zn", "Zn", "Zn", "Zn", "Zn", "Zn", "Zn", "Zn", "Zn", "Zn", "Zn", "Zn", "Zn", "Zn", "Zn", "Zn", "Zn", "Zn", "Zn", "Zn", "Zn", "Zn", "Zn", "Zn", "Zn", "Zn", "Zn", "Zn", "Zn", "Zn", "Zn", "Zn", "Te", "Te", "Te", "Cd", "Te", "Te", "Te", "Cd", "Cd", "Cd", "Cd", "Se", "Cd", "Cd", "Cd", "Se", "Se", "Se", "Te", "Te", "Te", "Te", "Cd", "Cd", "Cd", "Cd", "Se", "Cd", "Se", "Cd", "Se", "Cd", "Se", "Cd", "Cd", "Te", "Cd", "Te", "Cd", "Te", "Cd", "Te", "Se", "Cd", "Se", "Cd", "Se", "Cd", "Se", "Cd", "Cd", "Te", "Cd", "Te", "Cd", "Te", "Cd", "Te", "Se", "Cd", "Se", "Cd", "Se", "Cd", "Se", "Cd", "Cd", "Te", "Cd", "Te", "Cd", "Te", "Cd", "Te", "Se", "Cd", "Se", "Cd", "Se", "Cd", "Se", "Cd", "Cd", "Cd", "Cd", "Cd", "Te", "Te", "Te", "Te", "Se", "Se", "Se", "Se", "Cd", "Zn", "Cd", "Zn", "Zn", "Zn", "Zn", "Zn", "Zn", "Zn", "Zn", "Zn", "Zn", "Zn", "Zn", "Zn", "Zn", "Zn", "Zn", "Zn", "Zn", "Zn", "Zn", "Zn", "Zn", "Zn", "Zn", "Zn", "Zn", "Zn", "Zn", "Zn", "Zn", "Zn", "Zn", "Zn", "Zn", "Zn", "Zn", "Zn", "Zn", "Zn", "Zn", "Zn", "Zn", "Zn", "Zn", "Zn", "Zn", "Zn", "Zn", "Zn", "Zn", "Zn", "Zn", "Zn", "Zn", "Zn", "Zn", "Zn", "Zn", "Zn", "Zn", "Zn", "Zn", "Zn", "Zn", "Zn", "Zn", "Zn", "Zn", "Zn", "Zn", "Zn", "Zn", "Zn"], "cartesian_positions_angstrom": [[-0.768, 6.826, -19.236], [-4.268, 2.939, -19.445], [-2.803, 5.147, -19.412], [4.53, 6.231, -19.443], [-7.191, 3.406, -19.346], [3.102, 4.07, -19.462], [-5.574, 5.417, -19.224], [-4.091, 7.57, -19.167], [1.562, 2.007, -19.419], [-9.292, 7.991, -19.274], [0.4, 4.414, -19.414], [-10.862, 5.971, -19.05], [-7.864, 10.171, -19.114], [-1.221, 2.398, -19.387], [-8.302, 5.677, -18.742], [-6.679, 7.847, -18.645], [1.86, 6.548, -19.33], [-5.28, 9.9, -19.313], [-1.153, 8.585, -17.459], [-2.37, 6.357, -17.184], [-2.642, 3.452, -17.401], [-6.695, 4.456, -16.944], [-4.951, 6.631, -16.842], [0.066, 3.0, -17.202], [1.557, 5.238, -17.16], [-8.432, 8.976, -16.785], [-9.938, 6.859, -16.65], [-6.91, 11.031, -16.651], [-1.491, 0.999, -17.11], [-12.437, 7.047, -16.952], [-9.452, 11.277, -16.931], [-3.37, 8.575, -16.135], [-7.486, 6.719, -16.24], [-10.967, 9.174, -16.4], [-8.977, 4.559, -15.942], [-5.938, 8.81, -15.838], [-0.56, 5.074, -15.624], [-4.401, 4.302, -15.514], [-2.216, 1.638, -13.777], [-9.082, 6.284, -13.729], [-2.302, 7.99, -13.597], [-11.2, 8.231, -13.639], [-6.666, 7.882, -13.39], [-4.402, 6.217, -13.104], [0.046, 6.455, -13.1], [0.08, 0.4, -12.907], [-2.232, 3.173, -11.409], [-9.011, 4.916, -11.34], [-6.876, 3.326, -11.332], [-6.65, 9.682, -11.221], [2.283, 3.394, -11.264], [-8.926, 11.123, -11.142], [-0.039, 4.739, -11.114], [-4.499, 4.589, -11.065], [-2.281, 7.941, -9.049], [-2.243, 1.579, -9.042], [-11.236, 7.97, -9.03], [-6.712, 7.925, -9.008], [-8.991, 6.269, -9.013], [-4.48, 6.193, -8.918], [-8.973, 12.583, -8.881], [-0.026, 6.256, -8.907], [-8.998, 4.775, -6.772], [-6.719, 9.596, -6.748], [-4.508, 4.71, -6.708], [-6.778, 3.262, -6.765], [-8.984, 11.05, -6.714], [2.251, 3.28, -6.746], [-0.011, 4.733, -6.72], [-2.256, 3.25, -6.774], [-9.002, 6.213, -4.5], [-6.751, 7.905, -4.5], [-4.501, 6.213, -4.5], [-2.25, 7.905, -4.5], [-9.002, 12.537, -4.5], [-11.252, 7.905, -4.5], [0.0, 6.213, -4.5], [-2.25, 1.58, -4.5], [-9.002, 4.744, -2.25], [-6.751, 9.598, -2.25], [-4.501, 4.744, -2.25], [-6.751, 3.273, -2.25], [-9.002, 11.068, -2.25], [2.25, 3.273, -2.25], [0.0, 4.744, -2.25], [-2.25, 3.273, -2.25], [-9.002, 6.213, 0.0], [-6.751, 7.905, 0.0], [-4.501, 6.213, 0.0], [-2.25, 7.905, 0.0], [-9.002, 12.537, 0.0], [-11.252, 7.905, 0.0], [0.0, 6.213, 0.0], [-2.25, 1.58, 0.0], [-9.002, 4.744, 2.25], [-6.751, 9.598, 2.25], [-4.501, 4.744, 2.25], [-6.751, 3.273, 2.25], [-9.002, 11.068, 2.25], [2.25, 3.273, 2.25], [0.0, 4.744, 2.25], [-2.25, 3.273, 2.25], [-9.002, 6.213, 4.5], [-6.751, 7.905, 4.5], [-4.501, 6.213, 4.5], [-2.25, 7.905, 4.5], [-9.002, 12.537, 4.5], [-11.252, 7.905, 4.5], [0.0, 6.213, 4.5], [-2.25, 1.58, 4.5], [-9.058, 4.655, 6.641], [-6.834, 9.553, 6.794], [-4.448, 4.702, 6.697], [-6.744, 3.303, 6.75], [-9.046, 11.055, 6.717], [2.24, 3.201, 6.835], [0.019, 4.726, 6.73], [-2.205, 3.204, 6.834], [-0.0, 6.283, 8.898], [-4.35, 6.268, 8.831], [4.457, 6.261, 8.908], [-9.037, 6.152, 8.816], [-6.746, 7.737, 8.96], [-11.253, 7.869, 9.144], [-2.265, 1.675, 9.226], [-2.178, 8.049, 9.07], [-0.13, 4.682, 11.021], [-9.0, 10.85, 10.905], [-9.068, 4.343, 10.817], [-3.961, 5.081, 11.227], [2.165, 3.251, 11.46], [-2.213, 3.281, 11.384], [-6.897, 9.205, 11.348], [-2.843, 9.008, 11.48], [-3.697, 6.937, 12.865], [-5.762, 4.54, 12.786], [-0.138, 5.93, 13.208], [-8.6, 11.782, 13.194], [-8.248, 5.256, 12.947], [-0.587, 1.39, 13.803], [-6.488, 7.034, 13.414], [-1.383, 8.287, 13.339], [-11.573, 7.552, 13.694], [-3.17, 1.724, 13.344], [-5.0, 9.11, 13.46], [-9.056, 7.376, 14.03], [-10.618, 5.258, 14.031], [0.912, 3.543, 13.995], [-10.058, 9.715, 14.062], [2.403, 5.719, 13.979], [-1.637, 3.695, 13.844], [-7.552, 9.494, 14.065], [-4.77, 5.895, 15.186], [-4.301, 10.426, 15.516], [-6.164, 3.764, 15.322], [-2.124, 5.821, 14.989], [-3.459, 3.552, 15.568], [0.662, 0.517, 16.233], [-5.962, 8.318, 15.871], [-7.437, 6.214, 15.816], [-0.328, 7.65, 15.559], [3.553, 4.869, 16.277], [2.111, 2.653, 16.283], [0.784, 5.202, 15.961], [-2.136, 0.99, 16.057], [-3.251, 8.074, 15.39], [-0.525, 2.938, 16.083], [-8.753, 8.726, 16.336], [-10.183, 6.557, 16.352], [-7.212, 10.819, 16.362], [-2.361, 4.296, 18.343], [-12.088, 7.902, 18.542], [-7.385, 4.568, 17.825], [-3.777, 2.11, 17.923], [-9.039, 12.091, 18.55], [-4.358, 8.788, 17.899], [-0.84, 6.242, 17.685], [-10.536, 9.985, 18.513], [-5.856, 6.671, 17.978], [-4.852, 4.369, 17.625], [-1.266, 1.872, 18.416], [-9.987, 4.853, 18.261], [-1.83, 8.584, 18.188], [1.766, 6.099, 18.452], [-7.004, 9.08, 18.249], [-3.322, 6.467, 17.466], [0.267, 4.002, 18.329], [-8.497, 6.961, 18.265], [-3.101, 3.104, 20.507], [-12.24, 6.457, 20.627], [-3.835, 10.02, 20.256], [-0.196, 7.34, 20.166], [-9.276, 10.644, 20.652], [-5.36, 7.894, 20.314], [-1.69, 5.321, 20.89], [-10.774, 8.584, 20.637], [-6.842, 5.781, 20.336], [-5.704, 3.431, 20.636], [2.901, 6.83, 20.811], [-6.57, 10.356, 20.451], [-2.756, 7.651, 20.554], [1.046, 5.002, 20.661], [-8.075, 8.24, 20.448], [-4.219, 5.502, 20.211], [-0.33, 2.815, 20.601], [-9.57, 6.13, 20.519]]}}], "notes_on_the_results": {"notes": ["at electron barriers under 0.14 eV the Fermi level is inside r²SCAN's own conduction band, whose electrons may hold the barrier up", "the search could add or remove atoms at the chemical potentials given, as if from a reservoir, and the interface energy includes what that gained; had the two crystals been their only source, with pure elements left over or the alloy's proportions shifted, the same cells would give 0.53 J/m², or less if those elements reacted in turn", "in cell 3 the thin contact has sheared, changed its structure or lost its order, as most atoms in its middle have left its crystal's sites, and the interface energy includes what that gained", "the learned potential has this contact's own cell up to 12% from r²SCAN's, so its choice of cells, and the strain energy that the interface energy rests on, are less sure"]}, "run_times": ["structure search with the learned potential PET-MAD, 3 runs (206 to 208 atoms): 725 to 1,010 s each on 16 vCPUs (AMD EPYC, Intel Xeon).", "r²SCAN relaxation in our DFT code, 3 runs (206 to 208 atoms): 532 to 1,106 s each on 60 vCPUs (AMD EPYC, Intel Xeon).", "r²SCAN single point in our DFT code (208 atoms): 838 s on 60 vCPUs (AMD EPYC).", "r²SCAN single point in our DFT code, 2 runs (206 to 208 atoms): 247 to 326 s each on 60 vCPUs (AMD EPYC)."]}